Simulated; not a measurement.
{"formula": "Cu2ZnSiS4", "space_group": "I-42m", "property": "point defect", "of": {"defect": "Cu on Zn's site"}, "method": {"name": "r²SCAN supercell at one k-point, searched from several starting structures in PBEsol, corrected for its size, and set against HSE06's band edges", "program": "VASP 6.6.1, with our DFT code for the band edges and the permittivity, and pydefect 0.10.1 for the correction"}, "notes": ["Charges from +1 to −3 were calculated, in a supercell of 48 atoms whose images lie 9.8 Å apart. There, at one mean-value k-point, away from Γ, VASP relaxed 17 defect structures with PBEsol, and then, with r²SCAN, the best at each charge that the defect held. A relaxation stops, often at its first step in the second functional, once it is predicted to gain under 4 meV more in the first or 8 meV in the second, and that gain is counted. One that runs out of steps may have up to 50 meV left. The size correction (after Kumagai and Oba) uses a static permittivity of 8.4 to 9.4 by axis.", "Where Cu has a partly filled d or f shell, its levels are less sure, since r²SCAN misplaces such a shell.", "The remaining notes are on the crystal's structure and ground state.", "r²SCAN puts Cu's and Ag's filled d levels too high, so such a compound's gap is typically 0.6 to 1.1 eV too narrow, and can close."], "caution": "Some of these results are doubtful; see the notes after them.", "structure": {"cell": {"a": 5.225, "c": 10.486}, "sites": [["Cu", "4d", 0, 0.5, 0.25], ["Zn", "2a", 0, 0, 0], ["Si", "2b", 0, 0, 0.5], ["S", "8i", 0.2333, 0.2333, 0.3772]], "relaxed_in": "r²SCAN", "starting_structure": "a calculated one from the Alexandria database"}, "values": {"host_band_gap_eV": 2.54, "stable_charges": [0, -1], "transition_levels": [{"charges": "0/-1", "above_valence_band_eV": 0.8, "below_conduction_band_eV": 1.74}], "formation_energy_with_fermi_level_at_valence_band_top_eV": {"0": 0.1, "-1": 0.9}, "formation_energy_with_fermi_level_in_mid_gap_eV": -0.37, "growth_for_these_energies": {"favours_the_defect": "most", "chemical_potentials_from_elements_at_0_K_eV": {"Cu": 0.0, "Zn": -1.11}, "in_equilibrium_with": ["solid Cu₃SiS₄ from Alexandria"]}, "opposite_growth": {"chemical_potentials_from_elements_at_0_K_eV": {"Cu": -0.06, "Zn": -0.92}, "in_equilibrium_with": ["solid Cu₄Si from our own calculations", "solid SiS₂ from the Materials Project", "solid ZnS from the Materials Project"], "adds_to_formation_energy_eV": 0.25}, "unpaired_electrons": {"0": 1, "-1": 0}}, "ground_state": {"method": "r²SCAN", "program": "our DFT code", "energy_above_hull_meV_per_atom": 0, "magnetic_order": "none"}, "notes_on_the_results": {"notes": ["Aligned by the mean electrostatic potential, HSE06's valence-band top lies 0.73 eV below r²SCAN's, and its conduction-band bottom 0.15 eV above r²SCAN's, whose gap is 1.67 eV with the supercell's settings. Unless it is said below, a deep level stays put while those edges move, so its depth changes by that edge's shift.", "At a charge of −1, it has 4 S at 2.31 Å, where Zn had 4 S at 2.35 Å. At a charge of 0, with one unpaired electron, it has 4 S at 2.31 to 2.33 Å, where Zn had 4 S at 2.35 Å.", "The following capture's numbers are only for information, and aren't settled, since its level may in truth be shallow. At a charge of 0 the defect can capture an electron from the conduction-band bottom, which frees 1.74 eV. The atoms then move, by 0.8 amu^½ Å in mass-weighted distance, and give 0.10 eV to phonons, so the emission peaks at 1.65 eV. Of that relaxation, 0.07 eV is the correction for the cell's size, mostly for the ions' polarisation beyond it. The motion and its forces are only those within the cell. They relax too little within the cell for the phonons' energy to be told from noise, but by a classical estimate the band is 0.17 eV wide at half its height at 300 K. As it came, that energy is 40 meV, for a Huang–Rhys factor of 2.5, which is only for information. The two states' parabolas cross 6.9 eV up, which is the classical barrier to capture without light. Any error in HSE06's gap passes into these energies.", "These numbers aren't settled, and are only for information. With the Fermi level at the valence-band top, the formation energy came out at 1.19 eV at a charge of +1.", "With the Fermi level at the valence-band top, the formation energy is 7.13 eV at a charge of −3. By these runs that charge is never stable, and in a larger cell the defect may not keep it.", "With the Fermi level less than 1.65 eV below the conduction-band bottom its energy is below zero, so it would form until it had pushed the Fermi level back.", "The depth of the level (0/−1) is nearly all the valence-band top's move to HSE06's and the size correction, so it may in truth be shallow. Only the nearest neighbours are listed, so longer bonds may be left out. HSE06 often makes so wide a gap too narrow, by a few tenths of an eV or, in the widest, by over 2 eV, so levels may lie further from one edge or both than is given, and one just inside the true gap may be missed. The edges' error also passes into the formation energies of charged states, and of those with a shallow or localised carrier.", "Another form of this crystal is 4 meV per atom lower, so this one may be unstable to a distortion that this supercell can't hold."], "on_the_method": {"known_error": "This sort of defect wasn't checked systematically, but donors' levels deeper than 0.1 eV were 0.4 eV from measured ones on average, and anion vacancies' 0.6 eV; formation energies were 0.5 eV off for Schottky and Frenkel pairs, nearly all in halides, and a like calculation of neutral oxygen vacancies was 0.8 eV off."}}, "run_times": {"this_property": ["Our DFT code, r²SCAN single point (8 atoms, 75 k-points): 6 s on 4 vCPUs (AMD EPYC).", "Our DFT code, HSE06 single point with band energies (8 atoms, 75 k-points, bands at 3 k-points): 46 s on 16 vCPUs (AMD EPYC).", "Our DFT code, r²SCAN single point with band energies (8 atoms, 147 k-points, bands at 4 k-points): 6 s on 4 vCPUs (AMD EPYC).", "Our DFT code, r²SCAN DFPT Γ-point phonons, permittivity and Born charges with their ground state (8 atoms, 5×5×5 k-mesh, further k-points of its own for the field's response): 24 s on 16 vCPUs (AMD EPYC).", "pydefect, finite-size charge corrections, 23 runs: 2 to 3 s each on 4 vCPUs, summing to 48 s.", "Its runs, timed or not, include those on the perfect crystal, and any on an element, but not those behind its hull of competing phases."]}}